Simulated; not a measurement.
{"formula": "PrZn2", "space_group": "Imma", "property": "shifts of the vibrations at Γ with pressure", "method": {"name": "harmonic modes at Γ, from force constants by perturbation theory in r²SCAN, in cells with 2% less and more volume, with the shape and atoms relaxed", "program": "Our DFT code, with our own scripts for the modes and their slopes", "known_error": "In our only test on a metal, Sb, the slope was nearly twice the measured one, while in 14 insulators without moments, half of 62 measured slopes, all under 10 cm⁻¹ per GPa, were met within 0.4."}, "notes": ["A Grüneisen parameter is −d ln ν/d ln V, and a slope is that times the frequency over the bulk modulus, both at zero pressure and 0 K.", "In our tests, two codes' Grüneisen parameters differed by up to 0.15 for lines above 170 cm⁻¹, and mostly by up to 0.4 for those from 90 to 150, and none under 90 was compared. For a line near 90 cm⁻¹ that pressure softens fast, they were −5.9 and −4.4.", "In our tests on 20 non-magnetic metals in r²SCAN, 1.5 times the k-points along each axis changed the highest line's Grüneisen parameter by 3% or less in 18, and by 10 and 14% in the other two.", "The k-points can move a metal's low modes far: in our tests a denser mesh raised one by half in one metal, and made a large imaginary one real in another.", "Our tests of these vibrations against measurement had no crystal with a partly filled 4f shell in the core.", "The remaining notes are on the crystal's structure and ground state.", "Pr is calculated as trivalent, with its 4f electrons held in the core, so their moment and levels are left out. Its PAW file is pslibrary's, regenerated with an added f projector that was set by agreement with VASP."], "caution": "Some of these results are doubtful; see the notes after them.", "structure": {"cell": {"a": 4.597, "b": 7.521, "c": 7.465}, "sites": [["Pr", "4e", 0, 0.25, 0.0399], ["Zn", "8h", 0, 0.058, 0.6646]], "relaxed_in": "r²SCAN", "starting_structure": "a calculated one from the Materials Project"}, "values": {"highest_mode_slope_cm-1_per_GPa": 4.9, "highest_mode_gruneisen_parameter": 1.5, "least_gruneisen_parameter_of_modes_from_50_cm-1": 0.4, "modes": [{"frequency_cm-1": 59, "symmetry": "Ag", "allowed_in": "Raman", "gruneisen_parameter": 3.2, "slope_cm-1_per_GPa": 3.5, "kinetic_energy_and_motion": "Pr 62%, Zn 38%"}, {"frequency_cm-1": 76, "symmetry": "B3g", "allowed_in": "Raman", "gruneisen_parameter": 0.9, "slope_cm-1_per_GPa": 1.3, "kinetic_energy_and_motion": "Pr 75%, Zn 25%"}, {"frequency_cm-1": 83, "symmetry": "B1u", "allowed_in": "infrared", "gruneisen_parameter": 6.4, "slope_cm-1_per_GPa": 9.8, "kinetic_energy_and_motion": "Zn 92%"}, {"frequency_cm-1": 97, "symmetry": "B2g", "allowed_in": "Raman", "gruneisen_parameter": 2.2, "slope_cm-1_per_GPa": 3.9, "kinetic_energy_and_motion": "Pr 94%"}, {"frequency_cm-1": 108, "symmetry": "B1g", "allowed_in": "Raman", "gruneisen_parameter": 1.0, "slope_cm-1_per_GPa": 1.9, "kinetic_energy_and_motion": "Zn 100%"}, {"frequency_cm-1": 113, "symmetry": "B3g", "allowed_in": "Raman", "gruneisen_parameter": 0.4, "slope_cm-1_per_GPa": 0.9, "kinetic_energy_and_motion": "Zn 100%"}, {"frequency_cm-1": 118, "symmetry": "B2u", "allowed_in": "infrared", "gruneisen_parameter": 1.2, "slope_cm-1_per_GPa": 2.7, "kinetic_energy_and_motion": "Zn 61%, Pr 39%"}, {"frequency_cm-1": 127, "symmetry": "B3u", "allowed_in": "infrared", "gruneisen_parameter": 1.4, "slope_cm-1_per_GPa": 3.2, "kinetic_energy_and_motion": "Zn 52%, Pr 48%"}, {"frequency_cm-1": 135, "symmetry": "B1u", "allowed_in": "infrared", "gruneisen_parameter": 2.0, "slope_cm-1_per_GPa": 5.0, "kinetic_energy_and_motion": "Zn 60%, Pr 40%"}, {"frequency_cm-1": 139, "symmetry": "Ag", "allowed_in": "Raman", "gruneisen_parameter": 2.7, "slope_cm-1_per_GPa": 6.9, "kinetic_energy_and_motion": "Zn 63%, Pr 37%"}, {"frequency_cm-1": 143, "symmetry": "B2u", "allowed_in": "infrared", "gruneisen_parameter": 1.2, "slope_cm-1_per_GPa": 3.2, "kinetic_energy_and_motion": "Zn 91%"}, {"frequency_cm-1": 162, "symmetry": "B3g", "allowed_in": "Raman", "gruneisen_parameter": 1.6, "slope_cm-1_per_GPa": 4.7, "kinetic_energy_and_motion": "Zn 76%, Pr 24%"}, {"frequency_cm-1": 173, "symmetry": "Ag", "allowed_in": "Raman", "gruneisen_parameter": 1.73, "slope_cm-1_per_GPa": 5.5, "kinetic_energy_and_motion": "Zn 99%"}, {"frequency_cm-1": 175, "symmetry": "Au", "allowed_in": "neither Raman nor infrared", "gruneisen_parameter": 1.22, "slope_cm-1_per_GPa": 4.0, "kinetic_energy_and_motion": "Zn 100%"}, {"frequency_cm-1": 177, "symmetry": "B2g", "allowed_in": "Raman", "gruneisen_parameter": 1.5, "slope_cm-1_per_GPa": 4.9, "kinetic_energy_and_motion": "Zn 94%"}], "bulk_modulus_GPa": 54, "percent_change_of_axes_for_1_percent_of_volume": {"a": 0.19, "b": 0.24, "c": 0.58}}, "ground_state": {"method": "r²SCAN", "program": "our DFT code", "energy_above_hull_meV_per_atom": 0, "magnetic_order_without_4f_moments": "none"}, "notes_on_the_results": {"notes": ["If it's really a metal, free electrons largely hide the infrared lines.", "A separate calculation of its harmonic spectrum, by frozen waves, found no imaginary mode at its own wavevectors.", "The remaining notes are on the crystal's structure and ground state.", "Only estimates put some other structures of this formula higher, so one may still be lower. They rest partly on a stored DFT result in VASP's r²SCAN, shifted by a fit to the scale of our DFT code's r²SCAN, and partly on a structure that a learned potential relaxed, and DFT didn't."]}, "run_times": {"this_property": ["Our DFT code, r²SCAN relaxation in a fixed cell, 8 runs (6 atoms, 768 k-points): from 7 s (2 steps) to 16 s (3 steps) on 16 vCPUs, summing to 95 s.", "Our DFT code, r²SCAN DFPT Γ-point phonons with their ground state, 3 runs (6 atoms, 768 k-points): 3.4 to 5.7 min each on 16 vCPUs (Intel Xeon), summing to 14 min.", "Together these used 4.2 vCPU-hours."]}}